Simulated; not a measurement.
{"formula": "Ti2Ir5Si", "space_group": "Pbam", "property": "plasma frequency and Fermi velocity", "method": {"name": "r²SCAN", "program": "The DFT code and BoltzTraP2 26.3.1", "known_error": "In our tests on 28 metals, its plasma frequencies missed the measured ones by 13% in the median and were mostly too high, most of all in the magnets Fe and FeSn, at 1.7 and 2.6 times the measured."}, "notes": ["BoltzTraP2 interpolated the bands from 414 irreducible k-points. The sums over the Fermi surface are at 300 K, without spin–orbit coupling. The plasma frequency is Drude's, unscreened. All electrons are taken to have one mean free path λ, which isn't calculated. Correlations that make electrons heavier are left out."], "values": {"plasma_frequency_eV": 2.75, "rms_fermi_velocity_1e5_m_per_s": 4.09, "resistivity_times_mean_free_path_1e-16_ohm_m2": 27.4, "lowest_plasma_frequency_eV": 2.13, "highest_plasma_frequency_eV": 3.54, "resistivity_times_mean_free_path_along_best_axis_1e-16_ohm_m2": 16.8, "resistivity_times_mean_free_path_along_worst_axis_1e-16_ohm_m2": 47.8}, "structure": {"cell": {"a": 5.402, "b": 10.617, "c": 3.911}, "sites": [["Ti", "4g", 0.1817, 0.14, 0], ["Ir", "2b", 0, 0, 0.5], ["Ir", "4g", 0.185, 0.3939, 0], ["Ir", "4h", 0.0638, 0.746, 0.5], ["Si", "2d", 0, 0.5, 0.5]], "relaxed_in": "r²SCAN", "starting_structure": "a calculated one from the Alexandria database"}, "ground_state": {"method": "r²SCAN", "program": "dft", "energy_above_hull_meV_per_atom": 0, "magnetic_order": "none"}, "notes_on_the_results": {"notes": ["The plasma frequency is 3.54 eV along a, 2.36 along c and 2.13 along b, with a root mean square of 2.75. On their own k-mesh, these sums have 0.24 states per eV and atom at the Fermi level.", "The resistivity times λ is 16.8 × 10⁻¹⁶ Ω m² along a, 34.5 along c and 47.8 along b, with a harmonic mean of 27.4."]}, "run_times": {"this_property": ["r²SCAN single point with band energies, 5 runs (16 atoms, 192 k-points): from 12 s (bands at 70 k-points) to 30 s (bands at 320 k-points) on 16 vCPUs (AMD EPYC), summing to 1.9 min.", "BoltzTraP2, band interpolation and Boltzmann transport, 3 runs (16 atoms, 7 bands): from 2 s (70 irreducible k-points) to 3 s (414 irreducible k-points) on 4 vCPUs (Intel Xeon), summing to 8 s.", "Together these used 31 vCPU-minutes."]}}